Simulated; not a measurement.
{"series": "Exchange of NEt2 in SiMe3(NEt2) with a co-reactant, in the gas", "what_changes": "the co-reactant", "about": "These values are gathered from the members' own records, and the series may have further members that aren't given here. A pair of members is compared in the methods that have both. The methods disagree on it if two put it in opposite orders, each by more than any stated margin, and it's otherwise too close to tell if one is within that margin. Signs are counted likewise. A percentage is null where the mean size is within the margin. Agreement between methods doesn't show that they're right.", "quantities": [{"quantity": "the reaction's enthalpy at 298 K, in kJ/mol", "methods_and_checks": ["Single points, in Gaussian bases, on PBE0-D3(BJ) structures, with shared vibrational and spin–orbit terms. CCSD(T) is in a triple-zeta basis, with MP2's correction to quadruple zeta. A member may never have been made. The check that follows covers only the members that are marked as within it. On 30 measured exchange enthalpies (nearly all the mean, per ligand, of replacing all of a centre's halides, methyls or hydrides with HF or water), ωB97M-V is off by a mean of 5 kJ/mol (11%), and passes the marks that were set beforehand."], "members": [{"member": "HF, which leaves F on the centre and gives H–NEt2", "ωB97M-V": -98.6, "PBE0-D3(BJ)": -94.6, "r²SCAN-D4": -106.2, "ωB97M(2)": -98.3, "CCSD(T)": -96.2}, {"member": "NH3, which leaves NH2 on the centre and gives H–NEt2", "ωB97M-V": -2.3, "PBE0-D3(BJ)": -3.2, "r²SCAN-D4": -5.6, "ωB97M(2)": -2.8, "CCSD(T)": -1.3}, {"member": "H2O, which leaves OH on the centre and gives H–NEt2", "ωB97M-V": -48.2, "PBE0-D3(BJ)": -46.3, "r²SCAN-D4": -54.1, "ωB97M(2)": -48.7, "CCSD(T)": -47.0}], "agreement": {"margin": 4.0, "all methods": {"on_each_member's_sign": {"agree": 2, "disagree": 0, "too_close_to_tell": 1}, "on_each_pair's_order": {"agree": 3, "disagree": 0}}, "PBE0-D3(BJ) against ωB97M-V": {"on_each_member's_sign": {"agree": 2, "disagree": 0, "too_close_to_tell": 1}, "on_each_pair's_order": {"agree": 3, "disagree": 0}, "mean_difference": 1.67, "mean_absolute_difference_as_percent_of_the_mean_size": 4.6, "mean_absolute_difference_in_changes_between_members_as_percent_of_their_mean_size": 5.1}, "r²SCAN-D4 against ωB97M-V": {"on_each_member's_sign": {"agree": 2, "disagree": 0, "too_close_to_tell": 1}, "on_each_pair's_order": {"agree": 3, "disagree": 0}, "mean_difference": -5.6, "mean_absolute_difference_as_percent_of_the_mean_size": 11.3, "mean_absolute_difference_in_changes_between_members_as_percent_of_their_mean_size": 4.5}, "ωB97M(2) against ωB97M-V": {"on_each_member's_sign": {"agree": 2, "disagree": 0, "too_close_to_tell": 1}, "on_each_pair's_order": {"agree": 3, "disagree": 0}, "mean_difference": -0.233, "mean_absolute_difference_as_percent_of_the_mean_size": 0.9, "mean_absolute_difference_in_changes_between_members_as_percent_of_their_mean_size": 0.8}, "CCSD(T) against ωB97M-V": {"on_each_member's_sign": {"agree": 2, "disagree": 0, "too_close_to_tell": 1}, "on_each_pair's_order": {"agree": 3, "disagree": 0}, "mean_difference": 1.53, "mean_absolute_difference_as_percent_of_the_mean_size": 3.1, "mean_absolute_difference_in_changes_between_members_as_percent_of_their_mean_size": 1.5}}}, {"quantity": "the saddle point's enthalpy over the separate reactants at 298 K, in kJ/mol", "methods_and_checks": ["Single points, in Gaussian bases, on PBE0-D3(BJ) structures, with shared vibrational and spin–orbit terms. CCSD(T) is in a triple-zeta basis, with MP2's correction to quadruple zeta. A member may never have been made. The check that follows covers only the members that are marked as within it. A check on 9 measured activation energies (of β-hydride elimination from alkyls of B, Al and Ga, and of the decay of SiH4, Si2H6 and GeH4) missed its marks, as only 5 gave a saddle in PBE0. With ωB97M-V added for such saddles, 9 of the same cases give one, and ωB97M-V is off by a mean of 10 kJ/mol (6.3%), and most on Si2H6, whose saddle lies under its products. Its changes between like molecules are 83% off, and too few are clear for a verdict. Any complex of the two reactants isn't calculated here. Where a Lewis acid meets a base such as NH3 or H2O, the barrier from their complex can be higher by 100 kJ/mol or more."], "members": [{"member": "HF, which leaves F on the centre and gives H–NEt2", "ωB97M-V": 10.9, "PBE0-D3(BJ)": 13.3, "r²SCAN-D4": 4.4, "ωB97M(2)": 14.1, "CCSD(T)": 20.5}, {"member": "NH3, which leaves NH2 on the centre and gives H–NEt2", "ωB97M-V": 139.8, "PBE0-D3(BJ)": 130.4, "r²SCAN-D4": 128.6, "ωB97M(2)": 141.8, "CCSD(T)": 140.4}, {"member": "H2O, which leaves OH on the centre and gives H–NEt2", "ωB97M-V": 82.9, "PBE0-D3(BJ)": 80.4, "r²SCAN-D4": 74.0, "ωB97M(2)": 85.0, "CCSD(T)": 86.9}], "agreement": {"margin": 4.0, "all methods": {"on_each_member's_sign": {"agree": 3, "disagree": 0}, "on_each_pair's_order": {"agree": 3, "disagree": 0}}, "PBE0-D3(BJ) against ωB97M-V": {"on_each_member's_sign": {"agree": 3, "disagree": 0}, "on_each_pair's_order": {"agree": 3, "disagree": 0}, "mean_difference": -3.17, "mean_absolute_difference_as_percent_of_the_mean_size": 6.1, "mean_absolute_difference_in_changes_between_members_as_percent_of_their_mean_size": 9.2}, "r²SCAN-D4 against ωB97M-V": {"on_each_member's_sign": {"agree": 3, "disagree": 0}, "on_each_pair's_order": {"agree": 3, "disagree": 0}, "mean_difference": -8.87, "mean_absolute_difference_as_percent_of_the_mean_size": 11.4, "mean_absolute_difference_in_changes_between_members_as_percent_of_their_mean_size": 3.6}, "ωB97M(2) against ωB97M-V": {"on_each_member's_sign": {"agree": 3, "disagree": 0}, "on_each_pair's_order": {"agree": 3, "disagree": 0}, "mean_difference": 2.43, "mean_absolute_difference_as_percent_of_the_mean_size": 3.1, "mean_absolute_difference_in_changes_between_members_as_percent_of_their_mean_size": 0.9}, "CCSD(T) against ωB97M-V": {"on_each_member's_sign": {"agree": 3, "disagree": 0}, "on_each_pair's_order": {"agree": 3, "disagree": 0}, "mean_difference": 4.73, "mean_absolute_difference_as_percent_of_the_mean_size": 6.1, "mean_absolute_difference_in_changes_between_members_as_percent_of_their_mean_size": 7.0}}}]}